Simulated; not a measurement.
{"formula": "MgNiGe", "space_group": "Pnma", "property": "electric field gradients and quadrupole couplings", "method": {"name": "r²SCAN", "program": "our DFT code", "known_error": "In our tests on 74 crystals, 83 quadrupole couplings of various elements lay typically 10% from the measured ones, and within 25% four times in five, though small ones can be far off."}, "notes": ["The gradients are for atoms at rest. Vzz is the tensor's principal value of largest size. A coupling is the size of eQVzz/h, for the isotope's tabulated quadrupole moment Q (Stone, IAEA, INDC(NDS)-0833, 2021).", "The gradient at Ni is less sure than the known error says. In our repeats of gradients over 0.3 × 10²¹ V/m² that passed our other checks, our DFT code's and VASP's sizes differed by over a quarter at 17 of 48 sites of Ni and 12 of 44 of Ir, against 4% of all others."], "caution": "Some of these results are doubtful; see the notes after them.", "structure": {"cell": {"a": 6.449, "b": 4.044, "c": 6.879}, "sites": [["Mg", "4c", 0.0035, 0.25, 0.1886], ["Ni", "4c", 0.3464, 0.25, 0.9444], ["Ge", "4c", 0.2094, 0.25, 0.6175]], "relaxed_in": "r²SCAN", "starting_structure": "a calculated one from the Open Quantum Materials Database"}, "values": {"sites": {"Mg": {"Vzz_1e21_V_per_m2": -0.9, "asymmetry": 0.5, "Vzz_axis": "towards a neighbouring Ni", "isotope": "25Mg", "quadrupole_coupling_size_MHz": 4.31, "highest_NQR_line_MHz": 1.24}, "Ni": {"Vzz_1e21_V_per_m2": 3.0, "asymmetry": 0.69, "isotope": "61Ni", "quadrupole_coupling_size_MHz": 11.8, "highest_NQR_line_MHz": 6.34}, "Ge": {"Vzz_1e21_V_per_m2": 6.78, "asymmetry": 0.28, "isotope": "73Ge", "quadrupole_coupling_size_MHz": 32.1, "highest_NQR_line_MHz": 5.32}}}, "ground_state": {"method": "r²SCAN", "program": "our DFT code", "energy_above_hull_meV_per_atom": 0, "magnetic_order": "none"}, "notes_on_the_results": {"notes": ["At Ni and Ge, a coarser mesh of k-points may change the gradient by up to a quarter, or by 0.04 × 10²¹ V/m² where it is small.", "The remaining notes are on the crystal's structure and ground state.", "The crystal's relaxation moved far from the starting structure."]}, "run_times": {"this_property": ["Our DFT code, r²SCAN single point with electric field gradients (12 atoms, 1,040 k-points): 18 s on 16 vCPUs (AMD EPYC).", "Our DFT code, r²SCAN single point with electric field gradients (12 atoms, 480 k-points): 34 s on 4 vCPUs (AMD EPYC).", "Together these used 7.1 vCPU-minutes."]}}